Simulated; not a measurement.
{"formula": "Mg2ZnNiO4", "space_group": "P2/m", "property": "effective masses", "method": {"name": "r²SCAN+U without spin–orbit coupling or phonons, as the bare bands' conductivity masses, averaged over each edge's carriers at 300 K", "program": "The DFT code and BoltzTraP2 26.3.1", "known_error": "We have no test on magnets, whose masses depend strongly on the functional and the U."}, "notes": ["A carrier's mass is the harmonic mean over directions.", "The distance to the next band is the least at one k-point, among the states within 0.1 eV of the edge.", "The moments are held in their order, which a real crystal may have lost at 300 K. Another order, even of nearly the same energy, can halve or double a heavy mass.", "These masses can depend strongly on the U, and with the same U two codes differed by a quarter in one of our tests. Real carriers in such a crystal may hop as small polarons, which are left out.", "The remaining notes are on the crystal's structure and ground state.", "In our tests on oxides of divalent Mn or Ni, the gap in r²SCAN with a U was mostly too narrow, by up to 1.8 eV.", "r²SCAN+U can choose the wrong magnetic order, or give one to a crystal that really has none."], "values": {"electron_mass_mₑ": 0.33, "electron_masses_by_direction_mₑ": {"at 14° from [10−1]": 0.32, "at 13° from [101]": 0.33, "along b": 0.34}, "electron_density_of_states_mass_mₑ": 0.33, "effective_density_of_conduction_states_at_300_K_per_cm3": 4.7e+18, "distance_to_the_next_conduction_band_of_its_spin_eV": 0.23, "hole_mass_mₑ": 2.0, "hole_masses_by_direction_mₑ": {"at 15° from [10−1]": 1.7, "along b": 2.0, "at 15° from [101]": 2.3}, "hole_density_of_states_mass_mₑ": 2.8, "effective_density_of_valence_states_at_300_K_per_cm3": 1.2e+20, "distance_to_the_next_valence_band_of_its_spin_eV": 0.0}, "structure": {"cell": {"a": 5.14, "b": 2.988, "c": 5.175, "beta": 109.62}, "sites": [["Mg", "1a", 0, 0, 0], ["Mg", "1f", 0, 0.5, 0.5], ["Zn", "1e", 0.5, 0.5, 0], ["Ni", "1g", 0.5, 0, 0.5], ["O", "2m", 0.2444, 0, 0.7465], ["O", "2n", 0.2458, 0.5, 0.2504]], "relaxed_in": "r²SCAN+U (U = 2.4 eV on Ni)", "starting_structure": "a calculated one from the Alexandria database"}, "ground_state": {"method": "r²SCAN+U", "program": "dft", "energy_above_hull_meV_per_atom": 35, "magnetic_order": "antiferromagnetic"}, "notes_on_the_results": {"notes": ["The magnetic cell is twice as large as the crystal's primitive cell. That folds the bands, so the next band can be the same one, brought from another wavevector."]}, "run_times": {"this_property": ["r²SCAN+U single point with band energies, 5 runs (16 atoms, 270 k-points, spin-polarised): from 16 s (bands at 104 k-points) to 36 s (bands at 289 k-points) on 16 vCPUs (AMD EPYC), summing to 2.3 min.", "BoltzTraP2, band interpolation and Boltzmann transport (16 atoms, 16 bands, 614 irreducible k-points): 10 s on 4 vCPUs (AMD EPYC).", "Together these used 38 vCPU-minutes."]}}